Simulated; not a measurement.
{"formula": "BaLa2ZnO5", "space_group": "I4/mcm", "property": "point defect", "of": {"defect": "Zn vacancy"}, "method": {"name": "DD-RSH-CAM supercell at one k-point, with the atoms held where r²SCAN left them after a search in PBEsol, and corrected for its size", "program": "VASP 6.6.1, with our DFT code for the band gap and the permittivities, and pydefect 0.10.1 for the correction", "known_error": "This sort of defect wasn't checked systematically, but donors' levels deeper than 0.1 eV were 0.4 eV from measured ones on average, and anion vacancies' 0.2 eV."}, "notes": ["Charges from +2 to −2 were calculated, in a supercell of 72 atoms whose images lie 9.8 Å apart. There, at one mean-value k-point, away from Γ, VASP relaxed 29 defect structures with PBEsol, and then, with r²SCAN, the best at each charge that the defect held. A relaxation stops, often at its first step in the second functional, once it is predicted to gain under 4 meV more in the first or 8 meV in the second, and that gain is counted. One that runs out of steps may have up to 50 meV left. The size correction (after Kumagai and Oba) uses a static permittivity of 25 to 34 by axis.", "At a charge of 0 or above, the vacancy's holes can bond the anions around it in many ways. So further starting structures brought those anions together, or moved one towards the empty site. The most promising new structures, if any, were also relaxed in r²SCAN, and count where it finds them clearly lower. A still lower one isn't ruled out. Much of the conduction-band bottom lies on La, whose 4f levels r²SCAN misplaces, so the defect's levels are less sure than usual.", "In our tests on nine oxides of Zn, Cd or main-group metals, DD-RSH-CAM's gap was always wider than the measured one, by 0.7 eV on average. So this gap may be too wide, and levels may lie nearer one edge or both than is given.", "The remaining notes are on the crystal's structure and ground state.", "The gap in r²SCAN is typically 20 to 30% too narrow, by our tests."], "caution": "Some of these results are doubtful; see the notes after them.", "values": {"host_band_gap_eV": 5.79, "stable_charges": null, "transition_levels": [{"charges": "+2/0", "above_valence_band_eV": null, "below_conduction_band_eV": null}, {"charges": "0/-2", "above_valence_band_eV": 1.94, "below_conduction_band_eV": 3.85}]}, "structure": {"cell": {"a": 6.905, "c": 11.588}, "sites": [["Ba", "4a", 0, 0, 0.25], ["La", "8h", 0.1747, 0.6747, 0], ["Zn", "4b", 0, 0.5, 0.25], ["O", "4c", 0, 0, 0], ["O", "16l", 0.1452, 0.6452, 0.3661]], "relaxed_in": "r²SCAN", "starting_structure": "a measured one from the Crystallography Open Database"}, "ground_state": {"method": "r²SCAN", "program": "our DFT code", "energy_above_hull_meV_per_atom": 0, "magnetic_order": "none"}, "notes_on_the_results": {"notes": ["VASP then ran DD-RSH-CAM on five of the defect's structures and on the perfect cell, with the atoms held. Those are the states that were stable in r²SCAN or might become so, and the hybrid hasn't tested any other charge. The valence-band top is the perfect cell's highest level, moved by r²SCAN's step from its k-point to the true top, and the gap of 5.8 eV is DD-RSH-CAM's by our DFT code. DD-RSH-CAM's share of exact exchange falls from 100% at short range to 22% at long range, which is the inverse of the crystal's electronic permittivity, and is half way between at 0.3 Å.", "As the Fermi level rises through the gap, the defect's charge seems to go from +2 to 0, then −2. (+2/0) isn't settled: at a charge of +1, its electron might trap itself in so polar a crystal, and no distortion that would trap it was calculated. Whatever that state's energy, the charges +2 and 0 cross 1.73 eV above the valence-band top and 4.06 eV below the conduction-band bottom. The charge of 0 may not be stable at all, since the state at a charge of +1 may lie lower. (0/−2) lies 1.94 eV above the valence-band top and 3.85 eV below the conduction-band bottom. It takes more than one electron at once (negative U), and there the charge −1 lies 0.24 eV higher.", "Counting from the valence-band top, the study from r²SCAN's energies, in HSE06's gap of 4.7 eV, has (+2/0) unsettled at 0.81 eV; (0/−2) at 0.99 eV. That puts (0/−2) 3.67 eV below HSE06's conduction-band bottom.", "At a charge of −2, its 4 nearest O (at first 1.95 Å away) move about 0.15 Å outwards. At a charge of 0, its 4 nearest O (at first 1.95 Å away) move by up to 0.2 Å outwards and 0.4 Å inwards, and two O have formed a bond of 1.51 Å. At a charge of +2, its 4 nearest O (at first 1.95 Å away) move about 0.4 Å inwards, and 4 atoms have between them formed 2 O–O bonds of 1.51 Å.", "At a charge of +2, DD-RSH-CAM leaves a force of 0.9 eV/Å, net of any in the perfect cell, on an atom, so that state might gain up to some tenths of an eV by relaxing."]}, "run_times": {"this_property": ["Our DFT code, r²SCAN DFPT permittivity and Born charges with their ground state (18 atoms, 32 k-points, further k-points of its own for the field's response): 14 s on 16 vCPUs (AMD EPYC).", "Our DFT code, RPA@r²SCAN dielectric matrix at one q-point with its ground state (18 atoms, 4 k-points, 1,152 empty bands, 150 eV screening cutoff): 39 s on 16 vCPUs (AMD EPYC).", "Our DFT code, DD-RSH-CAM single point (18 atoms, 16 k-points): 34 s on 16 vCPUs (AMD EPYC).", "Our DFT code, DD-RSH-CAM's screened stand-in single point with band energies (18 atoms, 16 k-points, bands at 1 k-point): 50 s on 16 vCPUs (AMD EPYC).", "Our DFT code, r²SCAN single point (18 atoms, 32 k-points): 10 s on 4 vCPUs (AMD EPYC).", "Our DFT code, HSE06 single point with band energies (18 atoms, 16 k-points, bands at 1 k-point): 37 s on 16 vCPUs (AMD EPYC).", "Our DFT code, r²SCAN single point with band energies (18 atoms, 75 k-points, bands at 4 k-points): 11 s on 4 vCPUs (AMD EPYC).", "Our DFT code, r²SCAN DFPT Γ-point phonons, permittivity and Born charges with their ground state (18 atoms, 32 k-points, further k-points of its own for the field's response): 23 s on 16 vCPUs (AMD EPYC).", "pydefect, finite-size charge corrections, 36 runs: 1 to 4 s each on 4 vCPUs, summing to 87 s.", "Its runs, timed or not, include those on the perfect crystal, and the semilocal search for the defect's structures."]}}